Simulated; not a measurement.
{"series": "Si(CH3)2(CHCH2)* → Si(CH3)2* + CH2CH*, on the clean faces of conductors", "what_changes": "the face", "about": "These values are gathered from the members' own records, and the series may have further members that aren't given here. A pair of members is compared in the methods that have both. The methods disagree on it if two put it in opposite orders, each by more than any stated margin, and it's otherwise too close to tell if one is within that margin. Signs are counted likewise. A percentage is null where the mean size is within the margin. Agreement between methods doesn't show that they're right.", "quantities": [{"quantity": "the reaction's energy, in eV", "methods_and_checks": ["Plane-wave PAW DFT. rev-vdW-DF2 made the structures and vibrations, from starts that learned potentials proposed, and r²SCAN+rVV10, optB88-vdW and RPBE are single points on those structures. optB88-vdW is close kin to rev-vdW-DF2, so their agreement shows little, and RPBE has no dispersion, so it binds large fragments too weakly. A star marks what is adsorbed. Each fragment is alone in its cell on a clean face, where a film that grows is crowded and rough. Energies are electronic, with no zero-point energy unless they say so. Against 9 binding energies of H, O and small molecules on Ru, Rh and Ir, derived from measurements, the mean absolute error was 0.33 eV (29% of the mean size) in rev-vdW-DF2, 0.49 (43%) in r²SCAN+rVV10, 0.33 (29%) in optB88-vdW and 0.29 (25%) in RPBE. In rev-vdW-DF2, all of them were too strong. RPBE's error is mostly that of NH₃ and two alkanes, which it binds too weakly or not at all. In rev-vdW-DF2, 7 differences between them of over 0.2 eV (0.61 on average) were 25% off, and 100% had the right sign. So rev-vdW-DF2 missed our pass mark (0.2 eV and 25%, with differences under 50% off and 85% right in sign). Trends between faces are barely tested. No measured case had a halogen, a precursor or a large ligand, or was on Mo or a compound."], "members": [{"member": "Cu(111)", "rev-vdW-DF2": 0.92, "r²SCAN+rVV10": 0.83, "optB88-vdW": 0.98, "RPBE": 0.88}, {"member": "η₂-CuAl(001)", "rev-vdW-DF2": 0.77, "r²SCAN+rVV10": 1.04, "optB88-vdW": 0.7, "RPBE": 0.69}, {"member": "θ-CuAl₂(001)", "rev-vdW-DF2": -0.24, "r²SCAN+rVV10": -0.32, "optB88-vdW": -0.24, "RPBE": -0.34}, {"member": "θ-CuAl₂(101)", "rev-vdW-DF2": 0.13, "r²SCAN+rVV10": -0.02, "optB88-vdW": 0.16, "RPBE": -0.02}], "agreement": {"margin": 0.05, "all methods but RPBE": {"on_each_member's_sign": {"agree": 3, "disagree": 0, "too_close_to_tell": 1}, "on_each_pair's_order": {"agree": 5, "disagree": 1}}, "all methods": {"on_each_member's_sign": {"agree": 3, "disagree": 0, "too_close_to_tell": 1}, "on_each_pair's_order": {"agree": 5, "disagree": 1}}, "r²SCAN+rVV10 against rev-vdW-DF2": {"on_each_member's_sign": {"agree": 3, "disagree": 0, "too_close_to_tell": 1}, "on_each_pair's_order": {"agree": 5, "disagree": 1}, "mean_difference": -0.0125, "mean_absolute_difference_as_percent_of_the_mean_size": 28.6, "mean_absolute_difference_in_changes_between_members_as_percent_of_their_mean_size": 30.8}, "optB88-vdW against rev-vdW-DF2": {"on_each_member's_sign": {"agree": 4, "disagree": 0}, "on_each_pair's_order": {"agree": 6, "disagree": 0}, "mean_difference": 0.005, "mean_absolute_difference_as_percent_of_the_mean_size": 7.8, "mean_absolute_difference_in_changes_between_members_as_percent_of_their_mean_size": 10.2}, "RPBE against rev-vdW-DF2": {"on_each_member's_sign": {"agree": 3, "disagree": 0, "too_close_to_tell": 1}, "on_each_pair's_order": {"agree": 6, "disagree": 0}, "mean_difference": -0.0925, "mean_absolute_difference_as_percent_of_the_mean_size": 18.0, "mean_absolute_difference_in_changes_between_members_as_percent_of_their_mean_size": 8.5}}}, {"quantity": "the barrier, as the rise from the reactants to the highest of them, the top and the products, in eV", "methods_and_checks": ["Plane-wave PAW DFT. rev-vdW-DF2 made the structures and vibrations, from starts that learned potentials proposed, and r²SCAN+rVV10, optB88-vdW and RPBE are single points on those structures. optB88-vdW is close kin to rev-vdW-DF2, so their agreement shows little, and RPBE has no dispersion, so it binds large fragments too weakly. A star marks what is adsorbed. Each fragment is alone in its cell on a clean face, where a film that grows is crowded and rough. Energies are electronic, with no zero-point energy unless they say so. Against 15 barriers of small molecules on Ru, Rh, Ir and NiAl, derived from measurements (three are those of functionals that match molecular beams, one of them RPBE), the mean absolute error was 0.41 eV (46% of the mean size) in rev-vdW-DF2, 0.50 (55%) in r²SCAN+rVV10, 0.35 (39%) in optB88-vdW and 0.16 (18%) in RPBE. On average rev-vdW-DF2 put the 7 from the gas 0.56 eV (77%) too low, the 5 splittings on the surface 0.29 eV (31%) too low and the 3 recombinations 0.28 eV (22%) too high. In rev-vdW-DF2, 29 differences between them of over 0.2 eV (0.87 on average) were 58% off, and 86% had the right sign. So rev-vdW-DF2 missed our pass mark (0.2 eV and 25%, with differences under 50% off and 85% right in sign). RPBE met it. Trends between faces are barely tested. No measured case had a halogen, a precursor or a large ligand, or was on Mo or a silicide."], "members": [{"member": "Cu(111)", "rev-vdW-DF2": 0.93, "r²SCAN+rVV10": 0.89, "optB88-vdW": 0.98, "RPBE": 0.93}, {"member": "η₂-CuAl(001)", "rev-vdW-DF2": 1.63, "r²SCAN+rVV10": 1.62, "optB88-vdW": 1.68, "RPBE": 1.49}, {"member": "θ-CuAl₂(001)", "rev-vdW-DF2": 0.79, "r²SCAN+rVV10": 0.87, "optB88-vdW": 0.85, "RPBE": 0.82}, {"member": "θ-CuAl₂(101)", "rev-vdW-DF2": 0.47, "r²SCAN+rVV10": 0.3, "optB88-vdW": 0.53, "RPBE": 0.38}], "agreement": {"margin": 0.05, "all methods but RPBE": {"on_each_member's_sign": {"agree": 4, "disagree": 0}, "on_each_pair's_order": {"agree": 5, "disagree": 0, "too_close_to_tell": 1}}, "all methods": {"on_each_member's_sign": {"agree": 4, "disagree": 0}, "on_each_pair's_order": {"agree": 5, "disagree": 0, "too_close_to_tell": 1}}, "r²SCAN+rVV10 against rev-vdW-DF2": {"on_each_member's_sign": {"agree": 4, "disagree": 0}, "on_each_pair's_order": {"agree": 5, "disagree": 0, "too_close_to_tell": 1}, "mean_difference": -0.035, "mean_absolute_difference_as_percent_of_the_mean_size": 7.9, "mean_absolute_difference_in_changes_between_members_as_percent_of_their_mean_size": 21.5}, "optB88-vdW against rev-vdW-DF2": {"on_each_member's_sign": {"agree": 4, "disagree": 0}, "on_each_pair's_order": {"agree": 6, "disagree": 0}, "mean_difference": 0.055, "mean_absolute_difference_as_percent_of_the_mean_size": 5.8, "mean_absolute_difference_in_changes_between_members_as_percent_of_their_mean_size": 1.1}, "RPBE against rev-vdW-DF2": {"on_each_member's_sign": {"agree": 4, "disagree": 0}, "on_each_pair's_order": {"agree": 6, "disagree": 0}, "mean_difference": -0.05, "mean_absolute_difference_as_percent_of_the_mean_size": 6.8, "mean_absolute_difference_in_changes_between_members_as_percent_of_their_mean_size": 16.6}}}]}